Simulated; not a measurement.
{"formula": "NpAl2", "space_group": "Fd-3m", "property": "plasma frequency and Fermi velocity", "method": {"name": "r²SCAN", "program": "The DFT code and BoltzTraP2 26.3.1", "known_error": "In our tests on 28 metals, its plasma frequencies missed the measured ones by 13% in the median and were mostly too high, most of all in the magnets Fe and FeSn, at 1.7 and 2.6 times the measured."}, "notes": ["BoltzTraP2 interpolated the bands from 972 irreducible k-points. The sums over the Fermi surface are at 300 K, without spin–orbit coupling, averaged over magnetic domains. The plasma frequency is Drude's, unscreened. All electrons are taken to have one mean free path λ, which isn't calculated. Correlations that make electrons heavier are left out.", "In reality an actinide's 5f bands are much changed by spin–orbit coupling and by correlation, which are left out, so these figures are only a rough guide wherever those bands reach the Fermi level.", "These are the figures of the magnetic order that is given, and can change much with that order.", "The remaining notes are on the crystal's structure and ground state.", "A partly filled 5f shell has several states in r²SCAN, and a calculation can end in one that is up to 0.1 eV per atom above the lowest, with another gap and another ranking of the magnetic orders. In our tests, r²SCAN's volumes for metals with moments on uranium, plutonium or americium ran from 6% too small to 15% too large.", "The ground state's moments on neptunium are the spins alone, without the orbital moments that spin–orbit coupling brings. The real moments on neptunium, and their order, may be quite different, and in many such metals they vanish.", "DFT can miss strong correlation in the 5f bands of neptunium, so the real states at the Fermi level may be quite different.", "r²SCAN can give a metal moments that are too large, or that the real one lacks, and can choose the wrong order."], "caution": "The crystal's structure or ground state is in some doubt; see the notes after the results.", "values": {"plasma_frequency_eV": 2.98, "rms_fermi_velocity_1e5_m_per_s": 3.48, "resistivity_times_mean_free_path_1e-16_ohm_m2": 21.0}, "structure": {"origin_choice": 2, "cell": {"a": 7.857}, "sites": [["Np", "8a", 0.125, 0.125, 0.125], ["Al", "16d", 0.5, 0.5, 0.5]], "relaxed_in": "r²SCAN", "starting_structure": "a calculated one from the Materials Project"}, "ground_state": {"method": "r²SCAN", "program": "dft", "energy_above_hull_meV_per_atom": 0, "magnetic_order": "antiferromagnetic"}, "notes_on_the_results": {"notes": ["The remaining notes are on the crystal's structure and ground state.", "In its magnetic order, a distortion shifts atoms by up to 0.04 Å, which is averaged out in the structure that is given."]}, "run_times": {"this_property": ["r²SCAN single point with band energies, 8 runs (12 atoms, 392 k-points, spin-polarised): from 46 s (bands at 64 k-points) to 83 s (bands at 486 k-points) on 16 vCPUs, summing to 9.2 min.", "BoltzTraP2, band interpolation and Boltzmann transport, 4 runs (12 atoms, 16 bands): from 4 s (64 irreducible k-points) to 9 s (972 irreducible k-points) on 4 vCPUs (Intel Xeon), summing to 22 s.", "Together these used 2.5 vCPU-hours."]}}